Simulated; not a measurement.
{"formula": "NiPdAu2O4", "space_group": "C2/m", "property": "band gap", "method": {"name": "HSE06, without phonons or spin–orbit coupling", "program": "dft", "known_error": "In our tests on 44 magnetic insulators of 3d metals, HSE06 missed the measured gap, mostly an edge of absorption, by 0.7 eV on average, and was usually too wide."}, "notes": ["Those differ slightly, which adds to the error of any difference between the runs, and can by itself fail a check.", "Whether the gap is direct is judged in the zone of the magnetic cell, which is twice as large as the crystal's primitive cell and folds its bands.", "HSE06 can hold up moments and open a false gap in a compound that is really a metal, as many with one d electron or a mixed valence are.", "HSE06 with spin–orbit coupling isn't set up here for magnets.", "Spin–orbit coupling, which is left out, may change this gap.", "The remaining notes are on the crystal's structure and ground state.", "r²SCAN+U can choose the wrong magnetic order, or give one to a crystal that really has none."], "caution": "The crystal's structure or ground state is in some doubt; see the notes after the results.", "values": {"band_gap_eV": 0.37, "gap_type": "indirect", "least_direct_gap_eV": 0.77, "band_gap_with_spin_orbit_eV": null, "sizes_of_the_largest_moments_within_atomic_spheres_μB": {"Ni": 1.7}}, "structure": {"cell": {"a": 12.306, "b": 3.073, "c": 5.329, "beta": 98.01}, "sites": [["Ni", "2a", 0, 0, 0], ["Pd", "2d", 0, 0.5, 0.5], ["Au", "4i", 0.252, 0, 0.7456], ["O", "4i", 0.0844, 0, 0.688], ["O", "4i", 0.4181, 0, 0.8035]], "relaxed_in": "r²SCAN+U (U = 2.4 eV on Ni)", "starting_structure": "a calculated one, made by putting other elements into a structure from the Materials Project or the Crystallography Open Database and relaxing it with the learned potential PET-OMat"}, "ground_state": {"method": "r²SCAN+U", "program": "dft", "energy_above_hull_meV_per_atom": 0, "band_gap_eV": 0.0, "band_gap_with_spin_orbit_eV": 0.0, "magnetic_order": "antiferromagnetic"}, "notes_on_the_results": {"notes": ["The remaining notes are on the crystal's structure and ground state.", "The crystal comes out as a metal with its U, which suits insulators: a U favours moments, and an order of charges or orbitals that would open a gap can be missed."]}, "run_times": {"this_property": ["HSE06 single point with band energies, 3 runs (16 atoms, 90 k-points, spin-polarised): from 2.2 min (bands at 11 k-points) to 2.4 min (bands at 15 k-points) on 16 vCPUs (AMD EPYC), summing to 6.9 min.", "PBEsol+U single point, 2 runs (16 atoms, 18 k-points, spin-polarised): 12 to 17 s each on 4 vCPUs (AMD EPYC).", "PBEsol+U search for the lowest filling of the orbitals (16 atoms, 18 k-points, spin-polarised, light settings): 52 s on 4 vCPUs (AMD EPYC).", "HSE06 single point with band energies (16 atoms, 90 k-points, bands at 11 k-points, spin-polarised): 16 min on 16 vCPUs (AMD EPYC).", "Together these used 6.3 vCPU-hours."]}}